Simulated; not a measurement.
{"material": "amorphous Sn₀.₇Al₀.₃O₁.₈₅ on Si", "family": "amorphous insulators on silicon, germanium and other cubic channels", "design": {"channel": "Si", "host": "Sn", "guest": "Al", "share": 0.3, "nitrogen": 0}, "what": "one cell of amorphous Sn₀.₇Al₀.₃O₁.₈₅", "formula": "Al12Sn28O74", "method": "Quenched from the melt with the learned potential PET-MAD, which also gave the vibrations, and relaxed with its cell in r²SCAN (our DFT code). The gap with vibrations is from one snapshot, so its difference from the gap at rest is noisy. A gap is at Γ. It passes over one filled level for every 20 anions, and up to as many empty ones that are spread over fewer than ten atoms. The optical permittivity is from r²SCAN in VASP.", "check_against_measurements": {"summary": "This method failed its check, against internal photoemission from one group on 12 channels and photoemission from seven groups on silicon. Between channels, a change in the insulator's conduction edge over the channel's valence edge was 0.68 eV off (root mean square), where 0.5 was allowed and predicting no change gives 0.70. A change of insulator was 0.69 eV off for electrons, against 0.64, and 0.87 for holes, against 0.92. Without silica, both were about twice as far off as predicting no change. Against internal photoemission, the conduction edges of insulators other than silica lay 0.5 eV too low on silicon, on average, and 0.5 eV too high on germanium. Barriers for holes were 0.7 eV too high on average, and Al₂O₃'s and HfO₂'s on silicon 0.9 to 2.3 eV too high. Nine of the alloy channels weren't compared, SiGe among them. The channel's gap, which the barrier for electrons subtracts, is unchecked, as are the density, the permittivity and the bonds.", "properties": {}}, "caveats": ["By our own rule, a cell is partly crystallised if its cations' strongest Bragg peak is over half a perfect crystal's. Glassy ones have 0.15 to 0.4 of it, and some lie between.", "The hybrid's gaps of these glasses can miss those of real films by about 2 eV either way. Silica's is 9.9 eV against a measured 8.9 (Afanas'ev and Stesmans, 2000)."], "quench_ps": 14.7, "partly_crystallised": false, "density_g_cm3": 5.379, "optical_permittivity_zz": 3.596, "gap_ev": {"r2scan": 1.974, "hse06": 3.022, "dielectric_dependent_pbe0": 4.033, "dielectric_dependent_pbe0_with_vibrations": 3.744}, "cations": {"Al": {"anions_around": 4.75, "median_bond_angstrom": 1.834}, "Sn": {"anions_around": 5.571, "median_bond_angstrom": 2.057}}, "largest_force_left_ev_angstrom": 0.056, "structure_from_learned_potential": {"lattice_angstrom": [[11.455, 0.0, 0.0], [0.0, 11.455, 0.0], [0.0, 0.0, 11.455]], "sites_fractional": [["O", 0.9729, 0.9286, 0.9182], ["O", 0.4348, 0.3455, 0.7725], ["O", 0.8623, 0.4376, 0.4077], ["Sn", 0.1205, 0.8433, 0.9938], ["Al", 0.3447, 0.1261, 0.3685], ["O", 0.5992, 0.3687, 0.2226], ["O", 0.1944, 0.6929, 0.3574], ["Sn", 0.2065, 0.8454, 0.7169], ["Sn", 0.9355, 0.6115, 0.0225], ["O", 0.9952, 0.7614, 0.0787], ["Al", 0.9586, 0.9957, 0.776], ["O", 0.5279, 0.9811, 0.9024], ["O", 0.1509, 0.7552, 0.8484], ["Al", 0.7775, 0.2486, 0.8813], ["Sn", 0.5725, 0.9867, 0.083], ["Al", 0.763, 0.8764, 0.5917], ["Sn", 0.8844, 0.9725, 0.0648], ["O", 0.1621, 0.2259, 0.0961], ["Sn", 0.9757, 0.4175, 0.2849], ["O", 0.8693, 0.1423, 0.9728], ["O", 0.2746, 0.9492, 0.5801], ["O", 0.1052, 0.1562, 0.5749], ["Sn", 0.5011, 0.5282, 0.5763], ["Sn", 0.2763, 0.4488, 0.7829], ["O", 0.3967, 0.95, 0.0743], ["O", 0.3225, 0.4113, 0.1819], ["O", 0.9546, 0.2712, 0.1871], ["Al", 0.1679, 0.581, 0.58], ["O", 0.1191, 0.4992, 0.2187], ["Sn", 0.1802, 0.4072, 0.0721], ["O", 0.3717, 0.5442, 0.8911], ["O", 0.0154, 0.353, 0.6191], ["O", 0.1225, 0.5281, 0.7239], ["O", 0.6232, 0.5551, 0.9938], ["O", 0.3213, 0.2472, 0.4623], ["Sn", 0.019, 0.0159, 0.5248], ["Sn", 0.955, 0.4669, 0.7479], ["O", 0.4655, 0.3418, 0.9873], ["O", 0.7668, 0.3298, 0.0307], ["O", 0.0623, 0.4991, 0.9788], ["O", 0.6136, 0.9134, 0.6657], ["O", 0.7261, 0.931, 0.0022], ["O", 0.826, 0.914, 0.7355], ["Sn", 0.1843, 0.1612, 0.9307], ["O", 0.8289, 0.8703, 0.2211], ["O", 0.1914, 0.4788, 0.4606], ["O", 0.9457, 0.0808, 0.3725], ["O", 0.204, 0.0778, 0.3379], ["O", 0.0079, 0.62, 0.5332], ["O", 0.5677, 0.1581, 0.0501], ["Sn", 0.4709, 0.2855, 0.1486], ["Sn", 0.0762, 0.1423, 0.2456], ["O", 0.801, 0.0956, 0.1797], ["O", 0.9101, 0.0952, 0.6545], ["Sn", 0.8102, 0.5782, 0.4966], ["O", 0.6138, 0.9977, 0.2529], ["O", 0.4506, 0.0458, 0.4582], ["O", 0.4262, 0.5601, 0.4157], ["O", 0.7815, 0.6927, 0.0821], ["Al", 0.8421, 0.2192, 0.1013], ["Sn", 0.5379, 0.9081, 0.3828], ["O", 0.2076, 0.3397, 0.9083], ["Al", 0.7364, 0.6398, 0.7439], ["O", 0.5351, 0.3628, 0.5488], ["O", 0.9001, 0.3069, 0.7995], ["O", 0.4097, 0.162, 0.2394], ["O", 0.5554, 0.7929, 0.0782], ["O", 0.358, 0.1345, 0.9035], ["O", 0.0583, 0.925, 0.6782], ["O", 0.3351, 0.5405, 0.6391], ["O", 0.7628, 0.7209, 0.6091], ["O", 0.4203, 0.6334, 0.2227], ["Sn", 0.7038, 0.4642, 0.1266], ["Sn", 0.0082, 0.7529, 0.4242], ["Sn", 0.4133, 0.265, 0.6124], ["Sn", 0.2784, 0.8264, 0.4453], ["O", 0.0633, 0.1323, 0.8117], ["O", 0.3777, 0.8709, 0.3024], ["Al", 0.3704, 0.9778, 0.9188], ["Sn", 0.6812, 0.9415, 0.8265], ["O", 0.5898, 0.5661, 0.7304], ["Al", 0.9964, 0.2167, 0.6943], ["O", 0.2488, 0.3148, 0.6651], ["Al", 0.7562, 0.7269, 0.2396], ["O", 0.3637, 0.8975, 0.7806], ["O", 0.6953, 0.9573, 0.4649], ["O", 0.617, 0.765, 0.3218], ["Al", 0.5505, 0.6179, 0.3317], ["Sn", 0.1576, 0.3099, 0.5112], ["O", 0.2343, 0.7534, 0.0885], ["Sn", 0.7924, 0.0026, 0.327], ["O", 0.8984, 0.882, 0.4977], ["O", 0.6467, 0.3343, 0.8422], ["O", 0.0875, 0.2934, 0.3521], ["O", 0.8634, 0.6828, 0.3534], ["O", 0.8798, 0.4992, 0.1531], ["O", 0.2113, 0.7299, 0.585], ["O", 0.8682, 0.5858, 0.857], ["Sn", 0.2811, 0.5413, 0.3091], ["O", 0.1098, 0.8916, 0.4224], ["O", 0.6832, 0.7495, 0.8496], ["O", 0.2115, 0.983, 0.9395], ["Sn", 0.3884, 0.7859, 0.1444], ["Sn", 0.5246, 0.1999, 0.8733], ["Al", 0.6565, 0.7106, 0.9954], ["O", 0.041, 0.0099, 0.1332], ["O", 0.8114, 0.5153, 0.6606], ["O", 0.6745, 0.5867, 0.2429], ["Sn", 0.5292, 0.4677, 0.8715], ["O", 0.6339, 0.5786, 0.4694], ["O", 0.6878, 0.1243, 0.8296], ["O", 0.4713, 0.1252, 0.696], ["O", 0.4515, 0.8164, 0.5146], ["Sn", 0.4475, 0.9622, 0.63]]}, "structure_after_r2scan": {"lattice_angstrom": [[11.378, 0.253, 0.073], [0.253, 11.513, -0.26], [0.073, -0.26, 11.397]], "sites_fractional": [["O", 0.9755, 0.9248, 0.9226], ["O", 0.4304, 0.3497, 0.7748], ["O", 0.8601, 0.4344, 0.4026], ["Sn", 0.1296, 0.8531, 0.9975], ["Al", 0.3452, 0.1233, 0.364], ["O", 0.6034, 0.3735, 0.223], ["O", 0.1917, 0.6946, 0.3553], ["Sn", 0.2026, 0.8564, 0.7197], ["Sn", 0.9506, 0.6079, 0.0308], ["O", 0.9997, 0.7669, 0.078], ["Al", 0.9473, 0.0212, 0.8001], ["O", 0.5285, 0.9695, 0.907], ["O", 0.1672, 0.7606, 0.8497], ["Al", 0.7755, 0.2502, 0.8649], ["Sn", 0.5689, 0.9839, 0.0845], ["Al", 0.7612, 0.8846, 0.5917], ["Sn", 0.8883, 0.9187, 0.0783], ["O", 0.1616, 0.2281, 0.0971], ["Sn", 0.9707, 0.4031, 0.2748], ["O", 0.8729, 0.1328, 0.9277], ["O", 0.269, 0.9542, 0.5821], ["O", 0.0969, 0.1609, 0.5683], ["Sn", 0.4942, 0.5254, 0.5715], ["Sn", 0.2695, 0.4587, 0.7909], ["O", 0.3936, 0.9457, 0.0761], ["O", 0.3293, 0.4078, 0.1906], ["O", 0.9449, 0.2498, 0.1809], ["Al", 0.17, 0.585, 0.5875], ["O", 0.115, 0.4901, 0.2282], ["Sn", 0.191, 0.4055, 0.0797], ["O", 0.3695, 0.5499, 0.9003], ["O", 0.0073, 0.3599, 0.6142], ["O", 0.1164, 0.5342, 0.7273], ["O", 0.6337, 0.5546, 0.9887], ["O", 0.3158, 0.2453, 0.4611], ["Sn", 0.0095, 0.018, 0.5358], ["Sn", 0.9485, 0.4757, 0.7448], ["O", 0.4756, 0.3479, 0.9942], ["O", 0.7657, 0.309, 0.0241], ["O", 0.1001, 0.5223, 0.9918], ["O", 0.612, 0.9196, 0.6663], ["O", 0.7275, 0.9202, 0.0031], ["O", 0.8268, 0.9241, 0.7368], ["Sn", 0.1892, 0.1682, 0.9284], ["O", 0.8287, 0.8612, 0.2373], ["O", 0.194, 0.4792, 0.4636], ["O", 0.9381, 0.0788, 0.3756], ["O", 0.2098, 0.0705, 0.3269], ["O", 0.0056, 0.6231, 0.5372], ["O", 0.568, 0.1533, 0.0509], ["Sn", 0.4792, 0.2837, 0.1537], ["Sn", 0.073, 0.1299, 0.2454], ["O", 0.8092, 0.0742, 0.1591], ["O", 0.9033, 0.1093, 0.6656], ["Sn", 0.8112, 0.5806, 0.491], ["O", 0.6142, 0.9947, 0.2546], ["O", 0.4473, 0.0455, 0.4595], ["O", 0.4239, 0.566, 0.416], ["O", 0.791, 0.6961, 0.0848], ["Al", 0.8505, 0.1902, 0.0736], ["Sn", 0.5403, 0.9059, 0.3858], ["O", 0.2184, 0.3418, 0.9123], ["Al", 0.7077, 0.6523, 0.722], ["O", 0.5255, 0.3584, 0.5436], ["O", 0.8981, 0.3194, 0.7967], ["O", 0.4204, 0.1626, 0.2426], ["O", 0.5605, 0.7889, 0.0818], ["O", 0.3637, 0.1347, 0.9117], ["O", 0.0533, 0.942, 0.6925], ["O", 0.3285, 0.544, 0.645], ["O", 0.7477, 0.7298, 0.5957], ["O", 0.4235, 0.6292, 0.2213], ["Sn", 0.7078, 0.4537, 0.1167], ["Sn", 0.0117, 0.752, 0.4296], ["Sn", 0.4062, 0.2667, 0.6119], ["Sn", 0.2767, 0.8296, 0.4453], ["O", 0.0716, 0.1478, 0.8092], ["O", 0.3808, 0.8678, 0.3042], ["Al", 0.3721, 0.9771, 0.9208], ["Sn", 0.6821, 0.9437, 0.8292], ["O", 0.5742, 0.5722, 0.7252], ["Al", 0.9967, 0.2257, 0.6935], ["O", 0.2411, 0.3227, 0.6662], ["Al", 0.7579, 0.7195, 0.2445], ["O", 0.3648, 0.9004, 0.7778], ["O", 0.6959, 0.9625, 0.4637], ["O", 0.6196, 0.7582, 0.3273], ["Al", 0.5531, 0.6121, 0.3289], ["Sn", 0.1515, 0.3128, 0.5088], ["O", 0.2356, 0.7581, 0.0936], ["Sn", 0.786, 0.0119, 0.3226], ["O", 0.9, 0.8808, 0.5079], ["O", 0.6456, 0.3392, 0.8318], ["O", 0.082, 0.2863, 0.3491], ["O", 0.8714, 0.6764, 0.3515], ["O", 0.8864, 0.4844, 0.1383], ["O", 0.2056, 0.7355, 0.5836], ["O", 0.8831, 0.5797, 0.8748], ["Sn", 0.2796, 0.5402, 0.3146], ["O", 0.1058, 0.894, 0.4247], ["O", 0.6833, 0.748, 0.8461], ["O", 0.2123, 0.9904, 0.9358], ["Sn", 0.3927, 0.7806, 0.1439], ["Sn", 0.5201, 0.2079, 0.8733], ["Al", 0.6673, 0.7087, 0.993], ["O", 0.0441, 0.9918, 0.1348], ["O", 0.8051, 0.5322, 0.6612], ["O", 0.6821, 0.5814, 0.2372], ["Sn", 0.5278, 0.4721, 0.8713], ["O", 0.633, 0.5683, 0.4663], ["O", 0.6757, 0.1259, 0.8277], ["O", 0.4611, 0.1293, 0.696], ["O", 0.4512, 0.8179, 0.5151], ["Sn", 0.4425, 0.9651, 0.6316]]}, "run_times": ["r²SCAN and HSE06 on the channel's crystal in our DFT code (8 atoms): 26 s on 16 vCPUs (Intel Xeon).", "melt, quench and vibrations of the glass with PET-MAD, 6 runs (114 atoms): 1,437 to 2,734 s each on 4 vCPUs (AMD EPYC, Intel Xeon).", "r²SCAN relaxation of the glass in our DFT code, 6 runs (114 atoms): 235 to 470 s each on 16 vCPUs (AMD EPYC, Intel Xeon).", "levels of the glass in our DFT code, once with HSE06 and twice with dielectric-dependent PBE0, 6 runs (114 atoms): 297 to 503 s each on 16 vCPUs (AMD EPYC, Intel Xeon).", "melt and quench of the insulator on the channel with PET-MAD, 10 runs (235 atoms): 622 to 3,189 s each on 16 vCPUs (AMD EPYC, Intel Xeon).", "r²SCAN relaxation of the stack in our DFT code, 10 runs (235 atoms): 167 to 335 s each on 16 vCPUs (AMD EPYC, Intel Xeon)."]}